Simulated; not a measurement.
{"formula": "Cs3Pb2NpSe6", "space_group": "C2/m", "property": "magnetic ground state among collinear orders", "method": {"name": "r²SCAN+rVV10", "program": "dft", "known_error": "On compounds of Ce, Yb and the actinides in our tests, it told rightly whether a magnet has a net moment or is an antiferromagnet in 29 of 41, and gave moments to 30 of 43 that have no magnetic order."}, "notes": ["The moments are spins alone, and a site's is that within a sphere whose radius is about 0.4 of its atom's shortest bond.", "A label such as Se1 counts that element's sites, in the structure's order.", "The values with spin–orbit coupling rest on a further run, with no atom moved and the spins started along c. All the others leave it out. A small change in an actinide's spin doesn't show that the coupling matters little.", "A partly filled 5f shell has several states in r²SCAN, and a calculation can end in one that is up to 0.1 eV per atom above the lowest, with another gap and another ranking of the magnetic orders.", "The moments on neptunium are the spins alone, without the orbital moment, which opposes the spin and is usually as large or larger. The real moments on neptunium, and their order, may be quite different, or they may vanish.", "The ground state's band edges weren't searched for again with spin–orbit coupling, so its gap with that may be too wide. The ground state's two gaps alone don't show whether spin–orbit coupling has inverted the bands.", "r²SCAN+rVV10 can give a metal moments that are too large, or that the real one lacks, and can choose the wrong order."], "caution": "Some of these results are doubtful; see the notes after them.", "structure": {"cell": {"a": 7.559, "b": 13.056, "c": 8.603, "beta": 106.78}, "sites": [["Cs", "2a", 0, 0, 0], ["Cs", "4g", 0, 0.3228, 0], ["Pb", "4h", 0, 0.1653, 0.5], ["Np", "2d", 0, 0.5, 0.5], ["Se", "4i", 0.2551, 0, 0.6942], ["Se", "8j", 0.2178, 0.3446, 0.6889]], "relaxed_in": "r²SCAN+rVV10", "starting_structure": "a calculated one from the Alexandria database"}, "values": {"magnetic_order": "antiferromagnetic", "kind_of_order_is_decided_in_this_method": false, "net_moment_μB_per_formula_unit": 0.0, "site_moments_μB": {"Np": [2.94, -2.94], "Se1": [0.08, -0.08], "Se2": [0.07, -0.07]}, "with_spin_orbit": {"sizes_of_spin_moments_μB": {"Np": 2.61}}, "without_it_on_the_same_k_points": {"sizes_of_spin_moments_μB": {"Np": 2.94}}, "list_of_orders_from_another_structure_or_filling": [{"order": "the ground state's order (spins opposed in half of the Np–Np pairs at 7.59 Å and none at 8.53 Å)", "energy_meV_per_magnetic_atom": -426}, {"order": "spins opposed in all of the Np–Np pairs at 7.59 Å and all at 8.53 Å", "energy_meV_per_magnetic_atom": -424}, {"order": "spins opposed in half of the Np–Np pairs at 7.59 Å and all at 8.53 Å", "energy_meV_per_magnetic_atom": -424}, {"order": "spins opposed in all of the Np–Np pairs at 7.59 Å and none at 8.53 Å", "energy_meV_per_magnetic_atom": -423}, {"order": "parallel spins", "energy_meV_per_magnetic_atom": 0}]}, "ground_state": {"method": "r²SCAN+rVV10", "program": "dft", "energy_above_hull_meV_per_atom": 0}, "notes_on_the_results": {"notes": ["By their coarse meshes of k-points, the list's energies can be several meV off.", "The runs in the list of orders had another structure, spin state or filling of the orbitals than the ground state, so their energies don't measure the coupling of its spins.", "The magnetic order is undecided, since the states that were compared may fill their orbitals differently. The values are for the one that ends lowest. Spins are opposed in half of the Np–Np pairs at 7.54 Å and in all at 7.56 Å. The spins form alternating (110) layers, 6.3 Å apart.", "This is the lowest state found from eight collinear starts. The list's distances and energies, per Np, are from rougher runs with fewer k-points, on the structure to which parallel spins first relaxed. With the two compared states relaxed and with the full k-points, this state lies 89 meV per Np below parallel spins. The list leaves out further states, from −400 up.", "Started afresh as the opposed orders were, parallel spins lie at −423 meV per Np too, with another filling of the orbitals. So the differences from parallel spins in the list aren't couplings of the spins, and the order is in doubt.", "Parallel spins gain 380 meV per Np when they are relaxed from the opposed order's symmetrised structure and larger moments. That shifts atoms by up to 0.04 Å, and the gain includes any tilts or other moves that come with it. The comparison of the orders is with that state.", "The ground state's Fermi level lies about 0.4 eV below a gap of about 0.8 eV, with 2 holes between them for every 24 atoms. r²SCAN puts the filled 5f levels of neptunium too high and the empty ones too low, which can close a gap."]}}